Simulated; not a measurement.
{"formula": "Na2NiH4", "space_group": "I4/mmm", "property": "effective masses", "method": {"name": "r²SCAN without spin–orbit coupling or phonons, as the bare bands' conductivity masses, averaged over each edge's carriers at 300 K", "program": "The DFT code and BoltzTraP2 26.3.1"}, "notes": ["A carrier's mass is the harmonic mean over directions.", "The distance to the next band is the least at one k-point, among the states within 0.1 eV of the edge.", "Coordinates of k are in the reciprocal axes of the conventional cell.", "The remaining notes are on the crystal's structure and ground state.", "The gap in r²SCAN is typically 20 to 30% too narrow, by our tests."], "caution": "Some of these results are doubtful; see the notes after them.", "values": {"electron_mass_mₑ": 0.59, "electron_masses_by_direction_mₑ": {"in the ab plane": 0.61, "along c": 0.55}, "electron_density_of_states_mass_mₑ": 1.0, "effective_density_of_conduction_states_at_300_K_per_cm3": 2.5e+19, "conduction_bottom_at": "zone-boundary point k = (0, 0, 1)", "distance_to_the_next_conduction_band_eV": 2.2, "hole_mass_mₑ": 6.1, "hole_masses_by_direction_mₑ": {"in the ab plane": 15, "along c": 2.8}, "hole_density_of_states_mass_mₑ": 11, "effective_density_of_valence_states_at_300_K_per_cm3": 8.7e+20, "valence_top_at": "zone-boundary point k = (0, 0, 1)", "distance_to_the_next_valence_band_eV": 0.33}, "structure": {"cell": {"a": 5.112, "c": 6.355}, "sites": [["Na", "4d", 0, 0.5, 0.25], ["Ni", "2a", 0, 0, 0], ["H", "8h", 0.2095, 0.2095, 0]], "relaxed_in": "r²SCAN", "starting_structure": "a calculated one from the Alexandria database"}, "ground_state": {"method": "r²SCAN", "program": "dft", "energy_above_hull_meV_per_atom": 18, "magnetic_order": "none"}, "notes_on_the_results": {"notes": ["The gap of these bands, 1.40 eV, is well under HSE06's with spin–orbit coupling, 2.75, but HSE06 can overstate the gaps of such compounds, so either may be the nearer."], "on_the_method": {"known_error": "We have no test on bands as narrow as its holes', whose masses depend strongly on the functional, and whose real carriers often hop as small polarons."}}, "run_times": {"this_property": ["r²SCAN single point with band energies, 6 runs (7 atoms, 5×5×5 k-mesh): from 5 s (bands at 75 k-points) to 16 s (bands at 320 k-points) on 4 vCPUs (Intel Xeon), summing to 57 s.", "BoltzTraP2, band interpolation and Boltzmann transport (7 atoms, 4 bands, 344 irreducible k-points): 11 s on 4 vCPUs (AMD EPYC).", "Together these used 4.5 vCPU-minutes."]}}